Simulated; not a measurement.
{"formula": "Na2ScPaS4", "space_group": "P2/m", "property": "Bader charges", "method": {"name": "r²SCAN, with Bader's analysis of the density", "program": "our DFT code", "known_error": "In our tests on over 100 crystals, our DFT code's and VASP's mean charges of an element differed by 0.01 e in the median, and by about 0.3 e at most, in perchlorates, where our DFT code's match a calculation with all the electrons."}, "notes": ["A Bader charge is not an oxidation state: in a salt it's usually smaller, and in an alloy it also counts how the atoms share the space.", "Our own script averages the atoms' charges, and gives any maximum of the density on a bond between two like atoms of a non-metal or metalloid to those atoms.", "Electrons between the atoms, as in an electride, count as an atom's unless the density has a maximum there.", "The values leave out spin–orbit coupling.", "The remaining notes are on the crystal's structure and ground state.", "Few compounds of Pa have been made, so a missing competing phase is likelier than usual.", "A partly filled 5f shell has several states in r²SCAN, and a calculation can end in one that is up to 0.1 eV per atom above the lowest, with another gap and another ranking of the magnetic orders.", "r²SCAN puts the filled 5f levels of protactinium too high and the empty ones too low, which can close a gap.", "r²SCAN can give a metal moments that are too large, or that the real one lacks, and can choose the wrong order."], "caution": "The crystal's structure or ground state is in some doubt; see the notes after the results.", "values": {"mean_charges_e": {"Na": 0.86, "Sc": 1.79, "Pa": 2.04, "S": -1.39}, "mean_basin_volumes_Å3": {"Na": 9.1, "Sc": 10.8, "Pa": 20.5, "S": 30.8}}, "structure": {"cell": {"a": 6.731, "b": 3.824, "c": 7.054, "beta": 107.92}, "sites": [["Na", "1a", 0, 0, 0], ["Na", "1e", 0.5, 0.5, 0], ["Sc", "1f", 0, 0.5, 0.5], ["Pa", "1g", 0.5, 0, 0.5], ["S", "2m", 0.2308, 0, 0.7217], ["S", "2n", 0.2419, 0.5, 0.2659]], "relaxed_in": "r²SCAN", "starting_structure": "a calculated one from the Alexandria database"}, "ground_state": {"method": "r²SCAN", "program": "our DFT code", "energy_above_hull_meV_per_atom": 46, "magnetic_order": "antiferromagnetic"}, "notes_on_the_results": {"notes": ["The remaining notes are on the crystal's structure and ground state.", "The ground state's moments on protactinium are the spins alone, without the orbital moments that spin–orbit coupling brings. The real moments on protactinium, and their order, may be quite different, or they may vanish."]}, "run_times": {"this_property": ["Our DFT code, r²SCAN single point with Bader charges (16 atoms, 252 k-points, spin-polarised): 60 s on 16 vCPUs (Intel Xeon)."]}}